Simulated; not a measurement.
{"formula": "CaCoRuB2", "space_group": "I-4m2", "property": "relaxed structure and formation energy", "method": {"name": "r²SCAN", "program": "dft", "known_error": "On alloys and other crystals with few anions or none in our tests, it missed measured formation enthalpies by 0.05 eV per atom and volumes by 1.5% on average. Its competing phases and elements may have used any of our builds. Put on one zero, their energies agreed within 0.13 meV per atom in nine of ten, but about one magnetic run in fifty ended in another state."}, "notes": ["A learned potential took the relaxation's first steps, and DFT finished it. No distortion of lower symmetry was looked for, except any that an order of spins or orbitals brings, so the crystal may be unstable against one.", "The hull is built from a list of measured and predicted phases of these elements, in the same method. Most of those were relaxed by a learned potential and then loosely by DFT, which in a few left the potential's cell as it was.", "In our tests the cohesive energies of 22 transition metals missed by 0.4 eV per atom on average, and a compound carries its elements' errors in proportion.", "The states at the Fermi level are averaged over about 0.1 eV.", "Our list of phases has no other structure of this formula, so none was compared.", "r²SCAN puts the magnetic metals Cr, Fe and Co too low in energy beside many of their compounds, so one that has been made can seem unstable, most of all where that element is among its competing phases. In our tests, the formation energies of CoSb, Co₂P, Zr₂Co, HfCo₂, FeGe, FeSi and Cr₃Si lay about 0.1 to 0.2 eV per atom above measured ones, but those of Pt's alloys with Cr or Fe (CrPt₃, FePt, FePt₃ and Fe₃Pt) lay about as far below."], "structure": {"cell": {"a": 3.772, "c": 9.863}, "sites": [["Ca", "2a", 0, 0, 0], ["Co", "2c", 0, 0.5, 0.25], ["Ru", "2d", 0, 0.5, 0.75], ["B", "4e", 0, 0, 0.3242]], "relaxed_in": "r²SCAN", "before_relaxation": {"source": "a calculated one from the Alexandria database", "space_group": "I-4m2", "cell": {"a": 3.784, "c": 9.912}, "sites": [["Ca", "2a", 0, 0, 0], ["Co", "2c", 0, 0.5, 0.25], ["Ru", "2d", 0, 0.5, 0.75], ["B", "4e", 0, 0, 0.327]]}}, "values": {"formation_energy_eV_per_atom": -0.365, "energy_above_hull_meV_per_atom": 18, "cohesive_energy_eV_per_atom": 5.46, "band_gap_eV": 0.0, "states_at_fermi_level_per_eV_per_atom": 0.53, "unenhanced_sommerfeld_coefficient_mJ_per_K2_per_mol_of_atoms": 1.26, "density_g_per_cm3": 5.25, "volume_Å3_per_atom": 14.03, "magnetic_order": "none", "dimensions_of_bonding": 3, "is_polar": false, "nearest_neighbours_Å": {"Co–B": 2.02, "Ru–B": 2.02, "Ca–Co": 3.1}, "neighbours": {"Ca": "4 Co at 3.10 Å, 4 Ru at 3.10 Å, 10 B (8 at 3.18 and 2 at 3.20 Å) and 4 Ca at 3.77 Å", "Co": "4 B at 2.02 Å, 4 Ru at 2.67 Å and 4 Ca at 3.10 Å", "Ru": "4 B at 2.02 Å, 4 Co at 2.67 Å and 4 Ca at 3.10 Å", "B": "2 Co at 2.02 Å, 2 Ru at 2.02 Å and 5 Ca (4 at 3.18 and 1 at 3.20 Å)"}, "shortest_distances_of_other_pairs_Å": {"Co–Co": 3.77, "Ru–Ru": 3.77}, "lowest_mixture_of_other_formulas": [{"formula": "CaCo2B2", "space_group": "I4/mmm", "share_of_atoms": 0.5, "formation_energy_eV_per_atom": -0.346, "structure_is_from": "OQMD"}, {"formula": "CaRu2B2", "space_group": "I4/mmm", "share_of_atoms": 0.5, "formation_energy_eV_per_atom": -0.421, "structure_is_from": "Alexandria"}], "energy_above_that_mixture_meV_per_atom": 18}, "notes_on_the_results": {"notes": ["The formation energy is relative to fcc Ca, ferromagnetic fcc Co (lower in r²SCAN than its usual form), hcp Ru and α-rhombohedral B.", "The relaxed crystal is itself among the listed phases, one from OQMD.", "Weak moments appear on a coarse mesh of k-points, but not on the finest."]}, "run_times": {"relaxation_and_ground_state": ["The learned potential PET-OMat, first guess at the structure, which DFT may not use (5 atoms): 9 s on 4 vCPUs (AMD EPYC).", "r²SCAN single point, 12 runs: from 7 s (5 atoms, 512 k-points, light settings) to 46 s (10 atoms, 256 k-points, spin-polarised, light settings) on 4 vCPUs (AMD EPYC), summing to 4.1 min.", "r²SCAN single point, 3 runs (10 atoms, spin-polarised): from 16 s (784 k-points) to 17 s (288 k-points, light settings) on 16 vCPUs (AMD EPYC), summing to 49 s.", "r²SCAN relaxation (5 atoms, 512 k-points, spin-polarised, 6 steps): 26 s on 4 vCPUs (AMD EPYC).", "r²SCAN single point with band energies (5 atoms, 800 k-points, bands at 284 k-points): 19 s on 4 vCPUs (AMD EPYC).", "Together these used 33 vCPU-minutes."]}}